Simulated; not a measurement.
{"formula": "Ta3NiB3", "space_group": "Cmcm", "property": "electric field gradients and quadrupole couplings", "method": {"name": "r²SCAN", "program": "our DFT code", "known_error": "In our tests on 74 crystals, 83 quadrupole couplings of various elements lay typically 10% from the measured ones, and within 25% four times in five, though small ones can be far off."}, "notes": ["The gradients are for atoms at rest. Vzz is the tensor's principal value of largest size. A coupling is the size of eQVzz/h, for the isotope's tabulated quadrupole moment Q (Stone, IAEA, INDC(NDS)-0833, 2021). A site's number counts its element's sites in the structure's order.", "Spin–orbit coupling is left out, which can move the gradients at and beside Ta. In our tests it moved some heavy elements' by next to nothing, and Bi's in Bi₂Se₃ by over half.", "The gradient at Ni is less sure than the known error says. In our repeats of gradients over 0.3 × 10²¹ V/m² that passed our other checks, our DFT code's and VASP's sizes differed by over a quarter at 17 of 48 sites of Ni and 12 of 44 of Ir, against 4% of all others."], "caution": "Some of these results are doubtful; see the notes after them.", "structure": {"cell": {"a": 3.264, "b": 8.637, "c": 10.992}, "sites": [["Ta", "4c", 0, 0.0008, 0.25], ["Ta", "8f", 0, 0.2913, 0.1041], ["Ni", "4a", 0, 0, 0], ["B", "4c", 0, 0.7081, 0.25], ["B", "8f", 0, 0.4116, 0.6058]], "relaxed_in": "r²SCAN", "starting_structure": "a calculated one, made by putting other elements into a structure from the Materials Project or the Crystallography Open Database and relaxing it with the learned potential PET-OMat"}, "values": {"sites": {"Ta1": {"Vzz_1e21_V_per_m2": 4.3, "asymmetry": 0.96, "isotope": "181Ta", "quadrupole_coupling_size_MHz": 330, "highest_NQR_line_MHz": 63.6}, "Ta2": {"Vzz_1e21_V_per_m2": 2.69, "asymmetry": 0.14, "isotope": "181Ta", "quadrupole_coupling_size_MHz": 206, "highest_NQR_line_MHz": 44.1}, "Ni": {"Vzz_1e21_V_per_m2": 3.79, "asymmetry": 0.39, "isotope": "61Ni", "quadrupole_coupling_size_MHz": 14.8, "highest_NQR_line_MHz": 7.61}, "B1": {"Vzz_1e21_V_per_m2": -0.41, "asymmetry": 0.03, "Vzz_axis": "along a", "isotope": "11B", "quadrupole_coupling_size_MHz": 0.399, "highest_NQR_line_MHz": 0.199}, "B2": {"Vzz_1e21_V_per_m2": 0.63, "asymmetry": 0.05, "Vzz_axis": "towards a neighbouring B", "isotope": "11B", "quadrupole_coupling_size_MHz": 0.62, "highest_NQR_line_MHz": 0.31}}}, "ground_state": {"method": "r²SCAN", "program": "our DFT code", "energy_above_hull_meV_per_atom": 20, "magnetic_order": "none"}, "notes_on_the_results": {"notes": ["By Löwdin's projections, B1's p orbital along the axis of Vzz holds 0.95 electrons, and the two across it 0.87 each on average; B2's p orbital along the axis of Vzz holds 0.82 electrons, and the two across it 0.97 each on average. These counts move charge from anions to cations, so they compare only between sites with like neighbours, and to about 0.03 electron. In our tests an imbalance of under 0.2 electron followed the gradient poorly.", "At Ta1, Ta2 and Ni, a coarser mesh of k-points may change the gradient by up to a quarter, or by 0.04 × 10²¹ V/m² where it is small.", "Where the asymmetry is near 1, Vzz's sign and axis say little."]}, "run_times": {"this_property": ["Our DFT code, r²SCAN single point with electric field gradients, 2 runs (14 atoms): 10 s (648 k-points) and 13 s (1,280 k-points) on 16 vCPUs (AMD EPYC).", "Our DFT code, r²SCAN single point (14 atoms, 648 k-points): 16 s on 16 vCPUs (AMD EPYC).", "Together these used 10 vCPU-minutes."]}}